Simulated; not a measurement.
{"formula": "CsBiS2", "space_group": "P2_1/c", "property": "electric field gradients and quadrupole couplings", "method": {"name": "r²SCAN+rVV10", "program": "dft", "known_error": "In our tests on 74 crystals, 83 quadrupole couplings of various elements lay typically 10% from the measured ones, and within 25% four times in five, though small ones can be far off."}, "notes": ["The gradients are for atoms at rest. Vzz is the tensor's principal value of largest size. A coupling is the size of eQVzz/h, for the isotope's tabulated quadrupole moment Q (Stone, IAEA, INDC(NDS)-0833, 2021, and for Bi arXiv:2503.19488). A site's number counts its element's sites in the structure's order. The gradients are calculated with harder PAW data than usual, which can change the gradients at elements other than Bi by about a tenth.", "Spin–orbit coupling is left out, which can move the gradients at and beside Bi. In our tests it moved some heavy elements' by next to nothing, and Bi's in Bi₂Se₃ by over half.", "The remaining notes are on the crystal's structure and ground state.", "Without spin–orbit coupling, the gap in r²SCAN+rVV10 of a compound of Pb, Bi or Po can be far wider than the real one, as it is in PbTe and Bi₂Te₃.", "With spin–orbit coupling a gap in r²SCAN+rVV10 is usually too narrow, so it needn't be nearer the real one than the gap without."], "caution": "Some of these results are doubtful; see the notes after them.", "structure": {"cell": {"a": 7.756, "b": 9.572, "c": 7.315, "beta": 101.67}, "sites": [["Cs", "4e", 0.1327, 0.0668, 0.285], ["Bi", "4e", 0.4174, 0.6657, 0.3543], ["S", "4e", 0.1903, 0.7477, 0.5376], ["S", "4e", 0.3228, 0.0888, 0.8024]], "relaxed_in": "r²SCAN+rVV10", "starting_structure": "a calculated one from the Materials Project"}, "values": {"sites": {"Cs": {"Vzz_1e21_V_per_m2": 6.65, "asymmetry": 0.9, "isotope": "133Cs", "quadrupole_coupling_size_MHz": 0.552, "highest_NQR_line_MHz": 0.108}, "Bi": {"Vzz_1e21_V_per_m2": 33.6, "asymmetry": 0.84, "Vzz_axis": "towards a neighbouring S", "isotope": "209Bi", "quadrupole_coupling_size_MHz": 342, "highest_NQR_line_MHz": 53.7}, "S1": {"Vzz_1e21_V_per_m2": -11.1, "asymmetry": 0.87, "isotope": "33S", "quadrupole_coupling_size_MHz": 18.7, "highest_NQR_line_MHz": 10.5}, "S2": {"Vzz_1e21_V_per_m2": 9.46, "asymmetry": 0.43, "isotope": "33S", "quadrupole_coupling_size_MHz": 15.9, "highest_NQR_line_MHz": 8.17}}}, "ground_state": {"method": "r²SCAN+rVV10", "program": "dft", "energy_above_hull_meV_per_atom": 30, "magnetic_order": "none"}, "notes_on_the_results": {"notes": ["By Löwdin's projections, Bi's p orbital along the axis of Vzz holds 0.73 electrons, and the two across it 0.78 each on average. These counts move charge from anions to cations, so they compare only between sites with like neighbours, and to about 0.03 electron. In our tests an imbalance of under 0.2 electron followed the gradient poorly.", "Where the asymmetry is near 1, Vzz's sign and axis say little.", "The remaining notes are on the crystal's structure and ground state.", "The crystal lies 30 meV per atom above another structure of this formula, one built by analogy with a form of RbBiS₂, in space group R-3m."]}, "run_times": {"this_property": ["r²SCAN+rVV10 single point with electric field gradients (16 atoms, 72 k-points, 800 eV cutoff): 37 s on 16 vCPUs (AMD EPYC).", "r²SCAN+rVV10 single point (16 atoms, 72 k-points): 14 s on 16 vCPUs (AMD EPYC).", "Together these used 14 vCPU-minutes."]}}